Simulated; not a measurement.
{"formula": "Ca3In2As4", "space_group": "Pnnm", "property": "point defect", "of": {"defect": "As vacancy", "site": ["As", "4g", 0.2576, 0.5708, 0]}, "method": {"name": "HSE06 supercell at one k-point, with the atoms held where r²SCAN+rVV10 left them after a search in PBEsol, and corrected for its size", "program": "VASP 6.6.1, with our DFT code for the band gap and the permittivities, our DFT code for the step to the valence-band top, and pydefect 0.10.1 for the correction", "known_error": "Seven anion vacancies' levels were 0.5 eV from measured ones on average. Any check of this hybrid's levels against measurement, here or in the notes, used r²SCAN's step from the supercell's highest filled level to the valence-band top. None was repeated with the hybrid's own step, which is used here. That step is calculated in our DFT code, and is taken to be the same in VASP."}, "notes": ["Charges from +3 to −1 were calculated, in a supercell of 72 atoms whose images lie 10.9 Å apart. There, at one mean-value k-point, away from Γ, VASP relaxed eleven defect structures with PBEsol, and then, with r²SCAN+rVV10, the best at each charge that the defect held. A relaxation stops, often at its first step in the second functional, once it is predicted to gain under 4 meV more in the first or 8 meV in the second, and that gain is counted. One that runs out of steps may have up to 50 meV left. The size correction (after Kumagai and Oba) uses a static permittivity of 16 to 24 by axis. Of two sites it is on the one that is lowest at a charge of +3, by 0.38 eV in PBEsol. Its other charges were started only there, and on another site its levels may differ."], "caution": "Some of these results are doubtful; see the notes after them.", "structure": {"cell": {"a": 6.606, "b": 16.095, "c": 4.314}, "sites": [["Ca", "2a", 0, 0, 0], ["Ca", "4g", 0.2779, 0.1954, 0], ["In", "4g", 0.14, 0.4117, 0], ["As", "4g", 0.2289, 0.827, 0], ["As", "4g", 0.2576, 0.5708, 0]], "relaxed_in": "r²SCAN+rVV10", "starting_structure": "a calculated one from the Materials Project"}, "values": {"host_band_gap_eV": 0.88, "stable_charges": [1, 0, -1], "transition_levels": [{"charges": "+1/0", "above_valence_band_eV": 0.47, "below_conduction_band_eV": 0.4}, {"charges": "0/-1", "above_valence_band_eV": 0.57, "below_conduction_band_eV": 0.3}]}, "ground_state": {"method": "r²SCAN+rVV10", "program": "our DFT code", "energy_above_hull_meV_per_atom": 0, "magnetic_order": "none"}, "notes_on_the_results": {"notes": ["VASP then ran HSE06 on three of the defect's structures and on the perfect cell, with the atoms held. Those are the states that were stable in r²SCAN or might become so, and the hybrid hasn't tested any other charge. The valence-band top is the perfect cell's highest level, moved by HSE06's own step from its k-point to the true top, and the gap of 0.9 eV is HSE06's by our DFT code. The step from the perfect cell's highest filled level to the valence-band top is 0.35 eV, by two HSE06 runs in our DFT code on r²SCAN+rVV10's structures: the perfect supercell at its one k-point, and the crystal's own cell on a k-mesh. Having only one k-point shifts that level, usually downwards through the exact exchange, and counting the step from it cancels that error.", "As the Fermi level rises through the gap, the defect's charge goes from +1 to 0, then −1. (+1/0) lies 0.47 eV above the valence-band top and 0.40 eV below the conduction-band bottom. (0/−1) lies 0.57 eV above the valence-band top and 0.30 eV below the conduction-band bottom.", "Counting from the valence-band top, the study from r²SCAN+rVV10's energies, in the same gap, has (+1/0) at 0.37 eV; (0/−1) at 0.55 eV.", "At a charge of +1, its 2 nearest In (at first 2.64 to 2.68 Å away) move by 0.1 to 0.3 Å inwards, and its 4 nearest Ca (at first 2.92 to 2.95 Å away) move about 0.05 Å outwards. At a charge of 0, with one unpaired electron and 44% of the atoms' spin on two In, its 2 nearest In (at first 2.64 to 2.68 Å away) move by 0.2 to 0.5 Å inwards, and its 4 nearest Ca (at first 2.92 to 2.95 Å away) move about 0.05 Å outwards. At a charge of −1, its 2 nearest In (at first 2.64 to 2.68 Å away) move by 0.3 to 0.5 Å inwards, and its 4 nearest Ca (at first 2.92 to 2.95 Å away) move about 0.05 Å outwards.", "Not every starting structure settled in the search for a distortion that traps an electron at a charge of +1, so a lower state at a charge of 0 may have been missed.", "The charge 0 is stable by only 0.05 eV, which is within this method's error, so it may not be stable at all.", "The remaining notes are on the crystal's structure and ground state.", "Learned potentials relaxed some other structures of this formula and put them higher, and DFT didn't calculate them, so one may still be lower.", "At its size, the gap in r²SCAN+rVV10 is typically 20 to 40% too narrow, by our tests, and can be under half the real one."]}, "run_times": {"this_property": ["Our DFT code, r²SCAN single point, 2 runs (18 atoms): 15 s (24 k-points) and 22 s (84 k-points) on 4 vCPUs (AMD EPYC).", "Our DFT code, r²SCAN single point with band energies (18 atoms, 48 k-points, bands at 90 k-points): 24 s on 16 vCPUs (AMD EPYC).", "Our DFT code, r²SCAN single point with band energies (18 atoms, 48 k-points, bands at 4 k-points): 20 s on 4 vCPUs (AMD EPYC).", "Our DFT code, HSE06 single point with band energies (18 atoms, 32 k-points, bands at 1 k-point): 1.9 min on 32 vCPUs (Intel Xeon).", "Our DFT code, r²SCAN single point with band energies (18 atoms, 64 k-points, bands at 4 k-points): 21 s on 4 vCPUs (AMD EPYC).", "Our DFT code, r²SCAN DFPT Γ-point phonons, permittivity and Born charges with their ground state (18 atoms, 84 k-points, further k-points of its own for the field's response): 8.8 min on 16 vCPUs (Intel Xeon).", "pydefect, finite-size charge corrections, 12 runs: 1 to 3 s each on 4 vCPUs (AMD EPYC), summing to 20 s.", "Our DFT code, HSE06 single point of the perfect supercell for the step to the valence-band top (72 atoms, 1 k-point): 40 s on 16 vCPUs (Intel Xeon).", "Our DFT code, HSE06 single point with band edges for the step to the valence-band top (18 atoms, 48 k-points): 41 s on 16 vCPUs (Intel Xeon).", "Its runs, timed or not, include those on the perfect crystal, and the semilocal search for the defect's structures."]}}